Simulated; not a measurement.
{"material": "ErAs on BAs(110)", "family": "semiconductors under one contact", "design": {"semiconductor": "BAs", "face": "(110)", "contact": "ErAs"}, "name": "ErAs on BAs(110)", "semiconductor": "BAs", "semiconductor_face": "(110)", "contact": "ErAs", "contact_structure": "rock salt", "contact_space_group": "Fm-3m", "spin": "none, so any magnetic order is left out", "terminating_element": null, "segregated_element": null, "method": "Periodic cells of alternating semiconductor and contact, each with two interfaces and its own orientation of the contact, which takes the strain. The learned potential PET-MAD chose each cell's endings and arrangement. Our DFT code then relaxed all but the semiconductor's middle in r²SCAN (PAW, 480 eV). A barrier joins r²SCAN's Fermi level to the bulk's HSE06 band edges through the electrostatic potential in that middle, with spin–orbit coupling in the valence edge. It and the interface energy are means of the cell's two interfaces. The interface energy is against the bulk semiconductor and the strained contact, whose strain energy is the learned potential's, at the chemical potentials given, and against the pure element for any added atoms. A relaxation has settled once its forces are under 0.12 eV/Å and the next step promises under 0.03 eV, or once they are under 0.35 eV/Å and two steps have gained under 0.03 eV.", "check_against_measurements": {"summary": "The calculated electron barriers were compared with 84 published values, for cleanly laid metals and a few silicides on 16 semiconductors, and their difference between two semiconductors under one contact was 0.42 eV off (root mean square), or 0.38 eV without two partly finished cases. Diamond, SiC, GaN and ZnO were then set aside, as their barriers had been 0.6 to 1.2 eV off in separate checks of changing the contact, and on the other eleven it was 0.30 eV off, against 0.58 eV for predicting none, with barriers that were 0.16 eV too low on average, and nearly 0.4 eV on ZnS, ZnTe and CdTe. The difference between two contacts on one III–V crystal was worse than predicting none, and so was that between two nitrides or other such compounds on Si or Ge. On Ge, counting a later comparison, six of the seven contacts that were calculated under 0.35 eV measure 0.49 to 0.60. The ordered alloys, InAs, GaSb, AlSb, AlP, BP, BAs, BeTe, CdSe, the polar faces of CdS, compound contacts on any of these but Si and Ge, hole barriers, interface energies and the effect of changing the face are unchecked.", "properties": {"electron barrier": {"bar": "missed, with an error in a change of 0.42 eV, against a bar of 0.40 and 1.50 for predicting no change, once two partly finished cases are counted", "least_change_taken_as_resolved": "0.45 eV"}}, "failed": {"a barrier's change between two contacts on one III–V crystal": "an error in a change of 0.22 eV, against a bar of 0.40 and 0.17 for predicting no change", "a barrier's change between two nitrides or other such compounds on Si or Ge": "an error in a change of 0.36 eV, against a bar of 0.40 and 0.26 for predicting no change"}}, "known_limit": "Where our DFT code holds a lanthanide's 4f shell in the core, it uses pslibrary's PAW files with an added f projector. That projector was set by agreement with VASP, so a repeat in VASP isn't wholly independent.", "notes": ["with one cell, the barrier is that of the arrangement found, and another search could give a different one", "arsenic's chemical potential is against its layers as r²SCAN relaxed them, which lie much further apart than in grey arsenic", "the 4f electrons of Er are held in the core, as for a trivalent atom", "every interface is clean and at 0 K; the search lets the outer 3 to 4 Å of each crystal mix, which for a reactive metal can take up most or all of the contact, as that may be only 11 Å thick", "the search is short and can miss the lowest arrangement, and the barriers have no image lowering or band bending", "the k-mesh is shifted to leave out the zone's centre, so states at a band's very edge aren't sampled; a negative barrier means that the Fermi level lies in the band, and its size is rough", "VASP supplied the band edges' small steps from the k-mesh to the true extrema, and the spin–orbit shift", "the learned potential was given Y in place of Er"], "caution": "Some of these results are doubtful; see the notes after them.", "electron_barrier_eV": 1.62, "hole_barrier_eV": 0.14, "hse06_band_gap_eV": 1.76, "interface_energy_J_per_m2": 1.73, "values_are": "means over the cells", "cells_without_a_result": 0, "barrier_standard_error_eV": 0.16, "barrier_standard_error_is": "from the difference between a cell's two interfaces", "chemical_potentials_against_the_elements_eV": {"B": -0.1, "As": -0.1, "Er": -3.49}, "cells": [{"contact_face": "(110)", "contact_strains_percent": [2.1, 2.1], "area_angstrom2": 48.6, "formula": "As58B40Er12", "electron_barrier_eV": 1.62, "hole_barrier_eV": 0.14, "interface_energy_J_per_m2": 1.73, "rough_electron_barriers_at_the_semiconductors_upper_and_lower_faces_from_the_field_in_its_middle_eV": [1.77, 1.46], "k_mesh": [4, 4, 1], "largest_force_eV_per_angstrom": 0.104, "relaxation_settled": true, "thickest_mixed_layer_angstrom": 0.0, "contact_atoms": 26, "contact_atoms_over_3.6_angstrom_from_the_semiconductors": 18, "structure_from_the_learned_potential": {"lattice_angstrom": [[3.384, 4.786, 0.0], [-6.769, 4.786, 0.0], [2.891, -1.564, 38.304]], "species": ["As", "Er", "As", "Er", "Er", "As", "As", "As", "As", "B", "B", "As", "B", "As", "As", "As", "As", "As", "B", "B", "B", "B", "B", "B", "As", "As", "As", "As", "As", "B", "B", "As", "B", "B", "As", "B", "As", "B", "As", "B", "As", "B", "As", "B", "As", "B", "As", "B", "As", "B", "As", "B", "As", "B", "As", "B", "As", "B", "As", "B", "As", "B", "As", "B", "As", "B", "As", "B", "As", "B", "As", "B", "As", "B", "As", "B", "As", "As", "B", "B", "As", "As", "B", "As", "B", "B", "As", "As", "As", "B", "As", "As", "Er", "As", "Er", "As", "Er", "As", "Er", "As", "Er", "As", "Er", "As", "Er", "As", "Er", "As", "Er", "As"], "cartesian_positions_angstrom": [[-3.228, 2.724, -16.598], [1.806, 2.854, -16.234], [0.145, 0.448, -16.265], [-1.589, 5.171, -16.205], [-1.714, 1.688, -14.532], [-1.619, 7.18, -13.942], [0.067, 3.979, -13.87], [-3.261, 4.079, -13.744], [-4.096, 8.01, -13.402], [3.236, 4.723, -11.903], [0.014, 4.801, -11.898], [-5.046, 6.007, -11.87], [-3.359, 4.827, -11.839], [-1.717, 1.247, -11.789], [-1.664, 5.986, -11.779], [0.0, 3.578, -10.194], [-3.369, 3.605, -10.159], [-3.378, 8.378, -10.153], [1.681, 2.377, -10.148], [-1.676, 7.209, -10.135], [-1.684, 2.398, -10.12], [0.008, 4.783, -8.486], [0.001, 0.002, -8.46], [-3.379, 4.795, -8.463], [-1.682, 5.989, -8.456], [-5.077, 5.983, -8.455], [-1.689, 1.202, -8.446], [0.002, 3.591, -6.779], [-3.383, 8.376, -6.769], [1.693, 2.394, -6.768], [-1.686, 7.184, -6.765], [-3.378, 3.596, -6.768], [-1.691, 2.39, -6.76], [-3.383, 4.788, -5.076], [-1.69, 5.986, -5.077], [0.001, -0.0, -5.076], [-5.076, 5.986, -5.077], [0.0, 4.785, -5.081], [-1.691, 1.198, -5.073], [-1.692, 7.18, -3.384], [-3.384, 3.59, -3.384], [-5.077, 7.18, -3.384], [-3.384, 8.376, -3.384], [-1.692, 2.393, -3.384], [0.0, 3.59, -3.384], [-3.384, 4.786, -1.692], [-1.692, 5.983, -1.692], [-6.769, 4.786, -1.692], [-5.077, 5.983, -1.692], [0.0, 4.786, -1.692], [-1.692, 1.197, -1.692], [-1.692, 7.18, 0.0], [-3.384, 3.59, 0.0], [1.692, 2.393, 0.0], [-3.384, 8.376, 0.0], [-1.692, 2.393, 0.0], [0.0, 3.59, 0.0], [-3.384, 4.786, 1.692], [-1.692, 5.983, 1.692], [0.0, 0.0, 1.692], [-5.077, 5.983, 1.692], [0.0, 4.786, 1.692], [1.692, 5.983, 1.692], [-1.692, 7.18, 3.384], [-3.384, 3.59, 3.384], [-5.077, 7.18, 3.384], [-3.384, 8.376, 3.384], [-1.692, 2.393, 3.384], [0.0, 3.59, 3.384], [-3.382, 4.784, 5.066], [-1.699, 5.984, 5.064], [0.001, 0.0, 5.101], [-5.072, 5.985, 5.072], [-0.009, 4.787, 5.065], [-1.696, 1.195, 5.092], [1.695, 2.433, 6.734], [-0.018, 3.582, 6.742], [-3.374, 3.59, 6.754], [-1.7, 7.156, 6.762], [-1.696, 2.363, 6.809], [-3.38, 8.384, 6.817], [-5.086, 6.035, 8.404], [0.01, 4.774, 8.411], [-1.656, 5.999, 8.485], [-3.501, 4.729, 8.482], [-0.016, 0.031, 8.509], [-1.726, 1.226, 8.577], [-4.096, 3.274, 9.926], [-0.032, 3.521, 10.045], [1.577, 2.303, 10.161], [-2.833, 9.122, 10.493], [-3.884, 7.19, 11.632], [-1.988, 2.412, 11.85], [-0.251, 4.874, 11.975], [-2.088, 5.983, 13.779], [-3.734, 3.578, 13.784], [1.37, 3.626, 13.92], [-0.344, 1.252, 13.854], [-5.416, 4.808, 15.771], [-0.373, 4.831, 15.9], [-2.036, 2.418, 15.858], [-3.709, 7.188, 15.893], [1.335, 3.624, 17.946], [-3.726, 3.606, 17.883], [-2.038, 6.004, 17.944], [-0.347, 1.226, 17.895], [-2.073, 2.444, 19.99], [-3.732, 7.207, 20.021], [-5.388, 4.784, 19.877], [-0.374, 4.832, 20.083]]}, "structure_relaxed_in_r2scan": {"lattice_angstrom": [[3.384, 4.786, 0.0], [-6.769, 4.786, 0.0], [2.916, -1.553, 38.133]], "species": ["As", "Er", "As", "Er", "Er", "As", "As", "As", "As", "B", "B", "As", "B", "As", "As", "As", "As", "As", "B", "B", "B", "B", "B", "B", "As", "As", "As", "As", "As", "B", "B", "As", "B", "B", "As", "B", "As", "B", "As", "B", "As", "B", "As", "B", "As", "B", "As", "B", "As", "B", "As", "B", "As", "B", "As", "B", "As", "B", "As", "B", "As", "B", "As", "B", "As", "B", "As", "B", "As", "B", "As", "B", "As", "B", "As", "B", "As", "As", "B", "B", "As", "As", "B", "As", "B", "B", "As", "As", "As", "B", "As", "As", "Er", "As", "Er", "As", "Er", "As", "Er", "As", "Er", "As", "Er", "As", "Er", "As", "Er", "As", "Er", "As"], "cartesian_positions_angstrom": [[-3.258, 2.707, -16.505], [1.732, 2.854, -16.209], [0.135, 0.407, -16.19], [-1.627, 5.15, -16.185], [-1.691, 1.638, -14.518], [-1.646, 7.164, -13.943], [-0.052, 3.968, -13.895], [-3.275, 4.097, -13.772], [-3.99, 8.053, -13.41], [3.279, 4.737, -11.897], [0.016, 4.775, -11.892], [-5.021, 6.029, -11.882], [-3.35, 4.822, -11.826], [-1.712, 1.224, -11.802], [-1.658, 5.975, -11.758], [-0.003, 3.569, -10.185], [-3.365, 3.603, -10.151], [-3.373, 8.379, -10.14], [1.694, 2.39, -10.144], [-1.673, 7.212, -10.121], [-1.689, 2.386, -10.12], [0.004, 4.781, -8.483], [0.002, 0.008, -8.456], [-3.377, 4.795, -8.461], [-1.68, 5.988, -8.452], [-5.07, 5.985, -8.457], [-1.693, 1.198, -8.446], [0.001, 3.59, -6.778], [-3.381, 8.378, -6.768], [1.694, 2.394, -6.767], [-1.686, 7.183, -6.763], [-3.378, 3.595, -6.767], [-1.691, 2.389, -6.759], [-3.382, 4.788, -5.076], [-1.688, 5.985, -5.074], [0.002, -0.0, -5.076], [-5.074, 5.985, -5.076], [0.002, 4.784, -5.081], [-1.69, 1.198, -5.072], [-1.692, 7.18, -3.384], [-3.384, 3.59, -3.384], [-5.077, 7.18, -3.384], [-3.384, 8.376, -3.384], [-1.692, 2.393, -3.384], [0.0, 3.59, -3.384], [-3.384, 4.786, -1.692], [-1.692, 5.983, -1.692], [-6.769, 4.786, -1.692], [-5.077, 5.983, -1.692], [0.0, 4.786, -1.692], [-1.692, 1.197, -1.692], [-1.692, 7.18, 0.0], [-3.384, 3.59, 0.0], [1.692, 2.393, 0.0], [-3.384, 8.376, 0.0], [-1.692, 2.393, 0.0], [0.0, 3.59, 0.0], [-3.384, 4.786, 1.692], [-1.692, 5.983, 1.692], [0.0, 0.0, 1.692], [-5.077, 5.983, 1.692], [0.0, 4.786, 1.692], [1.692, 5.983, 1.692], [-1.692, 7.18, 3.384], [-3.384, 3.59, 3.384], [-5.077, 7.18, 3.384], [-3.384, 8.376, 3.384], [-1.692, 2.393, 3.384], [0.0, 3.59, 3.384], [-3.385, 4.786, 5.069], [-1.692, 5.983, 5.073], [0.004, 0.002, 5.094], [-5.071, 5.99, 5.072], [-0.004, 4.789, 5.068], [-1.694, 1.196, 5.087], [1.7, 2.435, 6.732], [-0.013, 3.585, 6.744], [-3.377, 3.587, 6.752], [-1.688, 7.156, 6.772], [-1.695, 2.369, 6.796], [-3.37, 8.385, 6.805], [-5.068, 6.027, 8.398], [0.017, 4.774, 8.424], [-1.643, 5.992, 8.511], [-3.474, 4.741, 8.508], [0.002, 0.038, 8.494], [-1.707, 1.215, 8.547], [-4.062, 3.3, 9.964], [-0.036, 3.507, 10.058], [1.57, 2.282, 10.164], [-2.87, 9.07, 10.495], [-3.889, 7.15, 11.665], [-1.994, 2.428, 11.896], [-0.253, 4.893, 11.993], [-2.088, 5.971, 13.811], [-3.754, 3.594, 13.782], [1.354, 3.629, 13.926], [-0.344, 1.246, 13.86], [-5.43, 4.803, 15.765], [-0.378, 4.825, 15.892], [-2.05, 2.415, 15.838], [-3.731, 7.191, 15.868], [1.321, 3.62, 17.882], [-3.731, 3.604, 17.85], [-2.051, 6.006, 17.88], [-0.363, 1.222, 17.865], [-2.077, 2.428, 19.901], [-3.757, 7.204, 19.929], [-5.398, 4.774, 19.794], [-0.397, 4.829, 20.0]]}}], "notes_on_the_results": {"notes": ["the chemical potentials given are in the middle of the range that the two crystals allow; the search could add or remove atoms at those, as if from a reservoir, and the interface energy includes what that gained; had the two crystals been their only source, with pure elements left over, the same cells would give about 1.8 J/m², or less if those elements reacted in turn", "at hole barriers under 0.23 eV the Fermi level is inside r²SCAN's own valence band, whose holes may hold the barrier up"]}, "run_times": ["structure search with the learned potential PET-MAD, 3 runs (110 to 134 atoms): 703 to 1,162 s each on 16 vCPUs (AMD EPYC).", "r²SCAN relaxation in our DFT code (110 atoms): 88 s on 16 vCPUs (Intel Xeon).", "r²SCAN single point in our DFT code (110 atoms): 290 s on 16 vCPUs (AMD EPYC)."]}